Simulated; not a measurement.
{"formula": "CaPdPb", "space_group": "P-62m", "property": "surface energy and work function", "of": {"face": "(1 1 -2 0)", "terminations": ["Pb, with 2 Ca at 0.58 Å beneath it as cut", "2 Pb, with 3 Pd at 1.08 Å beneath it as cut"]}, "method": {"name": "r²SCAN on a slab", "program": "dft", "known_error": "In our r²SCAN tests, work functions were 0.2 eV too low on average and up to 0.7 (37 faces of 16 crystals), and five elements' mean surface energies within 21% of measurement; compounds' are untested."}, "notes": ["The surface stress is rough: in our test on one face of a metal, it went from 0.8 to 1.9 N/m with the mesh and the thickness.", "The cut breaks 19.0 Ca–Pb (3.25 to 3.39 Å), 9.5 Ca–Pd (3.10 to 3.15 Å) and 7.6 Pd–Pb (2.92 Å) bonds per nm², for the two new faces together.", "The slab's two sides differ, so its energy and stress are their means, and any pair of numbers is in the order of the terminations.", "The slab is bare and stoichiometric. A learned potential (PET-OMat) chose its cut and starting positions, from which r²SCAN relaxed it, with its middle held. A reconstruction may have been missed, and no other thickness was tried.", "The values leave out spin–orbit coupling.", "The remaining notes are on the crystal's structure and ground state.", "A real form can lie above another if it is made at high pressure or temperature. DFT can also misrank two forms, as r²SCAN puts rutile above anatase, and hcp Co above bcc."], "caution": "The crystal's structure or ground state is in some doubt; see the notes after the results.", "values": {"mean_surface_energy_J_per_m2": 0.93, "work_function_eV": [3.18, 3.79], "mean_tensile_surface_stress_averaged_over_directions_N_per_m": 0.4, "outer_atoms_move_out_from_slab_middle_A": [{"Pb": -0.11}, {"Pb": 0.01}]}, "structure": {"cell": {"a": 7.925, "c": 3.842}, "sites": [["Ca", "3f", 0.3977, 0, 0], ["Pd", "1a", 0, 0, 0], ["Pd", "2d", "1/3", "2/3", 0.5], ["Pb", "3g", 0.7283, 0, 0.5]], "relaxed_in": "r²SCAN", "starting_structure": "a measured one from the Crystallography Open Database", "slab": {"atoms": 27, "thickness_A": 11.9, "surface_cell": {"a": 3.84, "b": 13.73, "gamma": 90.0}}}, "ground_state": {"method": "r²SCAN", "program": "dft", "energy_above_hull_meV_per_atom": 6, "magnetic_order": "none"}, "notes_on_the_results": {"notes": ["Another cut of this face gives 0.9 J/m², as the mean of its two sides.", "The remaining notes are on the crystal's structure and ground state.", "The crystal lies 6 meV per atom above another structure of this formula, one from the Materials Project in space group Pnma."]}, "run_times": {"this_property": ["The learned potential PET-OMat, first guess at the structure, which DFT may not use (9 atoms): 7 s on 4 vCPUs (AMD EPYC).", "The learned potential PET-OMat, screening and relaxations of candidate slabs, 3 runs (at most 112 atoms): from 48 s (1 face) to 2.9 min (10 faces) on 16 vCPUs (Intel Xeon), summing to 4.7 min.", "r²SCAN relaxation in a fixed cell, 6 runs (cell with vacuum): from 48 s (18 atoms, 50 k-points, 4 steps) to 15 min (72 atoms, 15 k-points, 7 steps) on 16 vCPUs (Intel Xeon), summing to 23 min.", "r²SCAN single point, 8 runs: from 49 s (18 atoms, 105 k-points, cell with vacuum) to 6.2 min (72 atoms, 28 k-points, cell with vacuum) on 16 vCPUs (Intel Xeon), summing to 18 min.", "r²SCAN single point, 3 runs (9 atoms): from 3.8 min (1,020 k-points) to 6.0 min (1,176 k-points) on 4 vCPUs (Intel Xeon), summing to 14 min.", "Together these used 13 vCPU-hours.", "These runs were for 6 cuts of its faces together."]}}